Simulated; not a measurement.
{"formula": "Ca4Bi6O13", "space_group": "Amm2", "property": "lattice thermal conductivity", "of": {"temperature_K": 600}, "method": {"name": "the phonons' Boltzmann equation by relaxation times, with three-phonon and isotope scattering, and wave-like tunnelling between branches, on forces from r²SCAN", "program": "The DFT code and phono3py 4.13, with our own scripts for the force constants", "known_error": "In our tests near 300 K, some in PBEsol, crystals that were too anharmonic for this method or had imaginary modes came out at 0.3 to 4 times the measured value."}, "notes": ["The crystal is taken as perfectly ordered, and any mixing of its elements on one kind of site, as in a solid solution, would usually lower the conductivity, and greatly if their masses differ widely.", "An element's sites are numbered in the order in which the structure lists them.", "Wavevectors q are in the reciprocal axes of the conventional cell.", "The vibrations are calculated without spin–orbit coupling, which can shift them with such heavy atoms.", "The remaining notes are on the crystal's structure and ground state.", "With spin–orbit coupling a gap in r²SCAN is usually too narrow, so it needn't be nearer the real one than the gap without."], "caution": "Some of these results are doubtful; see the notes after them.", "values": {"conductivity_W_per_m_K": null}, "structure": {"cell": {"a": 7.229, "b": 17.476, "c": 5.935}, "sites": [["Ca", "8f", 0.2469, 0.2147, 0], ["Bi", "4c", 0.2722, 0, 0.0705], ["Bi", "4d", 0, 0.1118, 0.5495], ["Bi", "4e", 0.5, 0.1137, 0.5578], ["O", "2a", 0, 0, 0.1677], ["O", "4d", 0, 0.217, 0.7157], ["O", "4e", 0.5, 0.2203, 0.7059], ["O", "8f", 0.2432, 0.1536, 0.3559], ["O", "8f", 0.267, 0.0895, 0.84]], "relaxed_in": "r²SCAN", "starting_structure": "a calculated one from the Alexandria database"}, "ground_state": {"method": "r²SCAN", "program": "dft", "energy_above_hull_meV_per_atom": 4, "magnetic_order": "none"}, "notes_on_the_results": {"notes": ["The conductivity isn't settled, since the fitted force constants give imaginary phonons, among them one of 3i cm⁻¹ at q = (1/5, 1, 0) (in the Brillouin zone of Amm2), with 51% of its kinetic energy on O (22% on O5 and 17% on O1) and 40% on Bi (25% on Bi1 and 10% on Bi3), which may be the fit's error or a real instability.", "With the imaginary modes simply left out, phono3py gives 1.1 W/(m K) at 600 K, as a mean over directions, with principal values from 0.71 to 1.7. That is by relaxation times and tunnelling, and without four-phonon scattering. It may be far off, and counts as no value. In our test in DFT, five real crystals with modes of up to 110i cm⁻¹ came out at 0.3 to 1.9 times their measured conductivities.", "A separate calculation of its harmonic spectrum, by frozen waves, found no imaginary mode at its own wavevectors.", "The remaining notes are on the crystal's structure and ground state.", "Without spin–orbit coupling, a wide gap in r²SCAN of an oxide of Bi is typically within about 10% of the measured edge of absorption."]}, "run_times": {"this_property": ["Drawing of randomly displaced supercells: 2 s on 4 vCPUs (Intel Xeon).", "r²SCAN single point, 60 runs: from 8 s (92 atoms, 2 k-points) to 30 s (115 atoms, 6 k-points) on 16 vCPUs (AMD EPYC), summing to 16 min.", "r²SCAN single point, 14 runs: from 13 s (69 atoms, 2 k-points) to 25 s (115 atoms, 1 k-point) on 4 vCPUs (AMD EPYC), summing to 4.3 min.", "r²SCAN DFPT permittivity and Born charges with their ground state (23 atoms, 48 k-points, 162-point k-mesh for the density and further k-points of its own for the field's response): 84 s on 16 vCPUs (AMD EPYC).", "phono3py, harmonic phonons, after a fit of force constants to given forces (23 atoms, 294 q-points): 2.2 min on 16 vCPUs (AMD EPYC).", "phono3py, phonon Boltzmann transport by relaxation times with three-phonon scattering, after a fit of force constants to given forces (23 atoms, 294 q-points): 4.4 min on 16 vCPUs (AMD EPYC).", "Together these used 6.8 vCPU-hours."]}}